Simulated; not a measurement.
{"formula": "K3Cu3P2", "space_group": "R-3m", "property": "Bader charges", "method": {"name": "r²SCAN, with Bader's analysis of the density", "program": "our DFT code", "known_error": "In our tests on over 100 crystals, our DFT code's and VASP's mean charges of an element differed by 0.01 e in the median, and by about 0.3 e at most, in perchlorates, where our DFT code's match a calculation with all the electrons."}, "notes": ["A Bader charge is not an oxidation state: in a salt it's usually smaller, and in an alloy it also counts how the atoms share the space.", "Our own script averages the atoms' charges, and gives any maximum of the density on a bond between two like atoms of a non-metal or metalloid to those atoms.", "The remaining notes are on the crystal's structure and ground state.", "The gap in r²SCAN is typically 20 to 30% too narrow, by our tests."], "values": {"mean_charges_e": {"K": 0.76, "Cu": 0.0, "P": -1.14}, "mean_basin_volumes_Å3": {"K": 21.3, "Cu": 19.2, "P": 31.8}}, "structure": {"cell": {"a": 5.674, "c": 19.913}, "sites": [["K", "3a", 0, 0, 0], ["K", "6c", 0, 0, 0.4084], ["Cu", "9d", 0.5, 0, 0.5], ["P", "6c", 0, 0, 0.243]], "relaxed_in": "r²SCAN", "starting_structure": "a measured one from the Crystallography Open Database"}, "ground_state": {"method": "r²SCAN", "program": "our DFT code", "energy_above_hull_meV_per_atom": 0, "magnetic_order": "none"}, "run_times": {"this_property": ["Our DFT code, r²SCAN single point with Bader charges (8 atoms, 245 k-points): 11 s on 4 vCPUs (AMD EPYC)."]}}